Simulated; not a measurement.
{"formula": "Li2BaMg(PO4)2", "space_group": "P-3", "property": "band gap", "method": {"name": "HSE06, without phonons or spin–orbit coupling, but for the values that name the coupling", "program": "dft"}, "values": {"band_gap_eV": 7.88, "gap_type": "indirect", "valence_top_at": "A", "conduction_bottom_at": "Γ", "least_direct_gap_eV": 7.94, "least_direct_gap_at": "Γ", "band_gap_with_spin_orbit_eV": 7.86}, "structure": {"cell": {"a": 5.04, "c": 7.069}, "sites": [["Li", "2d", "1/3", "2/3", 0.2608], ["Ba", "1a", 0, 0, 0], ["Mg", "1b", 0, 0, 0.5], ["P", "2d", "1/3", "2/3", 0.7495], ["O", "2d", "1/3", "2/3", 0.9671], ["O", "6g", 0.0615, 0.3599, 0.6795]], "relaxed_in": "r²SCAN", "starting_structure": "a calculated one from the Materials Project"}, "ground_state": {"method": "r²SCAN", "program": "dft", "energy_above_hull_meV_per_atom": 0, "band_gap_eV": 6.81, "magnetic_order": "none"}, "notes_on_the_results": {"notes": ["The gap with spin–orbit coupling is HSE06's, less the 0.02 eV that the coupling takes from the gap in r²SCAN on this structure."], "on_the_method": {"known_error": "In our tests on 19 crystals other than halides to which it gave over 6 eV, HSE06 missed the measured gap, mostly an edge of absorption, by 0.65 eV on average, and was usually too narrow."}}, "run_times": {"this_property": ["HSE06 single point with band energies (14 atoms, 36 k-points, bands at 3 k-points): 13 s on 16 vCPUs (AMD EPYC).", "r²SCAN+SOC single point with band energies (14 atoms, 72 k-points, with a search for the band edges over many further k-points): 11 s on 16 vCPUs (AMD EPYC).", "Together these used 6.4 vCPU-minutes.", "Of these, the runs added for a study of the band edges with spin–orbit coupling (methods run: r²SCAN+SOC) used 2.9 vCPU-minutes.", "A calculation may also rest on runs that weren't added for it."]}}